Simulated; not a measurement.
{"formula": "K6CdF8", "space_group": "Fm-3m", "property": "lattice thermal conductivity", "of": {"temperature_K": 600}, "method": {"name": "the phonons' Boltzmann equation with three-phonon, four-phonon and isotope scattering, and wave-like tunnelling between branches, on forces from r²SCAN", "program": "The DFT code, phono3py 4.13 and FourPhonon 1.3, with our own scripts for the force constants", "known_error": "In our tests near 300 K, some in PBEsol, crystals that were too anharmonic for this method or had imaginary modes came out at 0.3 to 4 times the measured value."}, "notes": ["The crystal is taken as perfectly ordered, and any mixing of its elements on one kind of site, as in a solid solution, would usually lower the conductivity, and greatly if their masses differ widely.", "An element's sites are numbered in the order in which the structure lists them.", "Wavevectors q are in the reciprocal axes of the conventional cell.", "The remaining notes are on the crystal's structure and ground state.", "The gap of a halide in r²SCAN is typically 25 to 35% too narrow, by our tests."], "caution": "Some of these results are doubtful; see the notes after them.", "structure": {"cell": {"a": 10.55}, "sites": [["K", "24d", 0, 0.25, 0.25], ["Cd", "4a", 0, 0, 0], ["F", "8c", 0.25, 0.25, 0.25], ["F", "24e", 0.2133, 0, 0]], "relaxed_in": "r²SCAN", "starting_structure": "a calculated one, made by putting other elements into a structure from the Materials Project or the Crystallography Open Database and relaxing it with the learned potential PET-OMat"}, "values": {"conductivity_W_per_m_K": null}, "ground_state": {"method": "r²SCAN", "program": "dft", "energy_above_hull_meV_per_atom": 3, "magnetic_order": "none"}, "notes_on_the_results": {"notes": ["The conductivity isn't settled, since in displacements as large as thermal motion's at 600 K the cubic forces are 51.5% of the harmonic ones, and we trust force constants of the lattice at rest only up to 30%. The fitted force constants give no imaginary phonon.", "Its phonons' widths are on average 15.1% of their frequencies, counting none as over 100%, where we trust this perturbation theory only up to 8%. Without four-phonon scattering, whose calculated rates are unsure once they are so high, the mean width would be 7.2%. The solution itself came to 1.07 W/(m K), as a mean over directions. That and the figures below may be far off, and count as no values. In our tests, crystals that were too anharmonic mostly came out at 0.4 to 0.9 times their measured conductivities, but CuI at 4 times. The force constants were fitted to the forces in 42 randomly displaced supercells, with Born charges found by perturbation theory with r²SCAN.", "The heat capacity is 2.08 MJ/(m³ K). In displacements as large as classical thermal motion's, the cubic forces are 51% of the harmonic ones. The strongest bonds set that figure, which says little of a loosely held atom. Over all the modes, most of which carry little heat, the phonons' widths are on average 15.1% of their frequencies, and would be 7.2% without four-phonon scattering. Four-phonon collisions make 21% of the scattering of those that carry the heat.", "Half of the heat is carried by phonons below 44 cm⁻¹, and nine tenths below 123, in a spectrum that reaches 360. Half is carried by free paths of over 6.4 nm, in modes that hold 0.94% of the heat capacity. Half is carried by phonons that are faster than 2.1 km/s, and half by those that live longer than 2.6 ps. These medians follow whichever modes still carry the heat, so more scattering can raise them.", "By frequency, in steps of 20 cm⁻¹ from zero, the shares of the heat are 15, 30, 21, 11, 5, 7, 3, 2 and 2%, with 4% above 180. By branch, counted from the lowest at each wavevector, the first 6 carry 31, 21, 21, 3, 2 and 1%, and the other 39 together 21%.", "These are the 8 modes with the largest shares of the heat on this mesh of 729 wavevectors, each with its number of equivalent wavevectors, its frequency, speed and lifetime, and their joint share: branch 3 at q = (1/9, 1/9, 1/9), ×8, 25 cm⁻¹, 4.1 km/s, 12 ps, 8.4%; branch 2 at q = (2/9, 0, 0), ×6, 15 cm⁻¹, 2.1 km/s, 42 ps, 5.3%; branch 1 at q = (2/9, 0, 0), ×6, 15 cm⁻¹, 2.1 km/s, 42 ps, 5.3%; branch 1 at q = (2/9, 2/9, 0), ×12, 21 cm⁻¹, 2.1 km/s, 24 ps, 5.3%; branch 1 at q = (4/9, 2/9, 0), ×24, 33 cm⁻¹, 2.0 km/s, 8.8 ps, 2.9%; branch 2 at q = (1/3, 1/9, 1/9), ×24, 28 cm⁻¹, 2.6 km/s, 3.9 ps, 2.4%; branch 3 at q = (1/3, 1/9, 1/9), ×24, 50 cm⁻¹, 3.9 km/s, 1.7 ps, 2.3%; branch 2 at q = (1/9, 1/9, 1/9), ×8, 16 cm⁻¹, 2.6 km/s, 7.8 ps, 2.3%. The modes nearest Γ also stand for the longer waves that the mesh misses, so their shares, and those of the lowest frequencies, depend on the mesh. The four-phonon rates are sampled at random, so the lifetime and share of a mode that is scattered mostly that way can be far off.", "It would be 19% higher without four-phonon scattering, the same with one isotope of each element, and the same by relaxation times. Tunnelling between modes gives 38% of it, or 0.41 W/(m K), which is left out of the shares of the heat above. Our own correction for the longest sound waves, which phono3py's mesh samples poorly, gives 8% of the conductivity. In grains of 100 nm, whose walls scatter every phonon, it is 0.97 W/(m K), or 91% as much. That includes 0.41 W/(m K) of tunnelling, which was calculated again with the walls' scattering added to the modes' widths. Of the heat in those grains, tunnelling aside, half is carried below 50 cm⁻¹ and nine tenths below 133, and the lowest three branches carry 68%. Tunnelling isn't calculated again for the mean values without four-phonon scattering and with one isotope of each element, but is held at 0.41 W/(m K).", "By the fitted force constants, the lowest optical mode at Γ is 69 cm⁻¹, with 81% of its kinetic energy on K and 19% on F (19% on F2); and the lowest mode of the waves that double the cell, at X, is 50 cm⁻¹, moving the atoms mostly across the wavevector, with 72% of its kinetic energy on K and 28% on F (19% on F2). A mode can be low because its atoms are heavy, so these shares needn't show which atom is held most loosely.", "At 600 K its phonons are strongly damped. Heat then also shifts their frequencies, which is left out, and can change the value by a third or more.", "A separate calculation of its harmonic spectrum, by frozen waves, found no imaginary mode at its own wavevectors."]}, "run_times": {"this_property": ["Drawing of randomly displaced supercells: 2 s on 4 vCPUs (AMD EPYC).", "r²SCAN single point, 32 runs: from 17 s (60 atoms, 2 k-points) to 56 s (75 atoms, 2 k-points) on 4 vCPUs (Intel Xeon), summing to 15 min.", "r²SCAN single point, 14 runs: from 8 s (60 atoms, 4 k-points) to 40 s (75 atoms, 2×2×2 k-mesh) on 16 vCPUs (Intel Xeon), summing to 4.3 min.", "r²SCAN DFPT permittivity and Born charges with their ground state (15 atoms, 3×3×3 k-mesh, further k-points of its own for the field's response): 49 s on 4 vCPUs (Intel Xeon).", "phono3py and FourPhonon, phonon Boltzmann transport with three-phonon scattering and randomly sampled four-phonon processes, after a fit of force constants to given forces (15 atoms, 729 three-phonon q-points): 2.4 min on 16 vCPUs (AMD EPYC).", "Together these used 2.9 vCPU-hours."]}}